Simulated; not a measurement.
{"formula": "Y4CuTe3", "space_group": "Cmmm", "property": "electric field gradients and quadrupole couplings", "method": {"name": "r²SCAN+rVV10", "program": "dft", "known_error": "In our tests on 74 crystals, 83 quadrupole couplings of various elements lay typically 10% from the measured ones, and within 25% four times in five, though small ones can be far off."}, "notes": ["The gradients are for atoms at rest. Vzz is the tensor's principal value of largest size. A coupling is the size of eQVzz/h, for the isotope's tabulated quadrupole moment Q (Stone, IAEA, INDC(NDS)-0833, 2021). A site's number counts its element's sites in the structure's order.", "Spin–orbit coupling is left out, which can move the gradients at and beside Te. In our tests it moved some heavy elements' by next to nothing, and Bi's in Bi₂Se₃ by over half."], "caution": "Some of these results are doubtful; see the notes after them.", "structure": {"cell": {"a": 8.819, "b": 12.144, "c": 4.146}, "sites": [["Y", "4g", 0.2783, 0, 0], ["Y", "4j", 0, 0.2648, 0.5], ["Cu", "2c", 0.5, 0, 0.5], ["Te", "2d", 0, 0, 0.5], ["Te", "4e", 0.25, 0.25, 0]], "relaxed_in": "r²SCAN+rVV10", "starting_structure": "a calculated one from the Alexandria database"}, "values": {"sites": {"Y1": {"Vzz_1e21_V_per_m2": -1.02, "asymmetry": 0.07}, "Y2": {"Vzz_1e21_V_per_m2": -2.5, "asymmetry": 0.49}, "Cu": {"Vzz_1e21_V_per_m2": 3.99, "asymmetry": 0.52, "Vzz_axis": "along c", "isotope": "63Cu", "quadrupole_coupling_size_MHz": 21.2, "highest_NQR_line_MHz": 11.1}, "Te1": {"Vzz_1e21_V_per_m2": -5.36, "asymmetry": 0.62}, "Te2": {"Vzz_1e21_V_per_m2": 3.16, "asymmetry": 0.75}}}, "ground_state": {"method": "r²SCAN+rVV10", "program": "dft", "energy_above_hull_meV_per_atom": 50, "magnetic_order": "none"}, "notes_on_the_results": {"notes": ["By Löwdin's projections, Cu's d orbitals hold 9.67 electrons, and dxy + dx²−y² − (dxz + dyz)/2 − dz² is 0.00, with z along the axis of Vzz. These counts move charge from anions to cations, so they compare only between sites with like neighbours, and to about 0.03 electron. A positive imbalance makes Vzz more positive, but uneven p orbitals, which aren't counted, often outweigh it.", "At Y1, Y2, Te1 and Te2, a coarser mesh of k-points may change the gradient by up to a quarter, or by 0.04 × 10²¹ V/m² where it is small."]}, "run_times": {"this_property": ["r²SCAN+rVV10 single point with electric field gradients, 2 runs (8 atoms): 16 s (936 k-points) and 25 s (1,920 k-points) on 16 vCPUs (AMD EPYC).", "r²SCAN+rVV10 single point (8 atoms, 384 k-points): 36 s on 4 vCPUs (AMD EPYC).", "Together these used 13 vCPU-minutes."]}}